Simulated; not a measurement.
{"formula": "KBrO4", "space_group": "Pnma", "property": "refractive index and optical absorption", "method": {"name": "r²SCAN by independent particles, moved to HSE06's gap, without excitons, local fields, phonons or spin–orbit coupling", "program": "dft", "known_error": "In our tests on 54 crystals with direct gaps over 1.2 eV, it missed the refractive index measured below the gap by 3% on average, while Abbe numbers were about a quarter too high, and absorption near the edge was often only half the measured."}, "notes": ["The remaining notes are on the crystal's structure and ground state.", "The gap in r²SCAN is typically 20 to 30% too narrow, by our tests."], "values": {"refractive_index_at_long_wavelengths": 1.64, "electronic_permittivity": 2.69, "refractive_index_at_589_nm": 1.66, "refractive_index_at_589_nm_by_polarisation": {"along a": 1.67, "along b": 1.65, "along c": 1.66}, "birefringence_at_long_wavelengths": 0.014, "birefringence_at_589_nm": 0.014, "abbe_number": 52, "onset_of_direct_absorption_at_1_per_μm_eV": 6.25, "onset_above_band_gap_eV": 0.62, "onset_of_direct_absorption_at_10_per_μm_eV": 6.76, "direct_absorption_at_589_nm_per_μm": 0, "efficiency_of_an_ideal_solar_cell_0.5_μm_thick_by_direct_absorption_percent": 0.0}, "structure": {"cell": {"a": 8.926, "b": 5.881, "c": 7.492}, "sites": [["K", "4c", 0.1779, 0.25, 0.1615], ["Br", "4c", 0.0719, 0.25, 0.6845], ["O", "4c", 0.2125, 0.25, 0.5474], ["O", "4c", 0.4149, 0.25, 0.9235], ["O", "8d", 0.0815, 0.0259, 0.8111]], "relaxed_in": "r²SCAN", "starting_structure": "a measured one from the Crystallography Open Database"}, "ground_state": {"method": "r²SCAN", "program": "dft", "energy_above_hull_meV_per_atom": 260, "magnetic_order": "none"}, "notes_on_the_results": {"notes": ["Every transition is moved up by 1.41 eV, which makes the least direct gap 5.67 eV, as in HSE06. The band gap in HSE06 is 5.64 eV, and without phonons nothing is absorbed between the two.", "The transition across r²SCAN's least direct gap, at Γ, is forbidden or nearly so: its Kane energy 2|p|²/m is under 0.01 eV. The first transition at that point whose mean Kane energy is 1 eV or more lies 1.02 eV higher.", "Direct absorption that is under 1 per μm, but can still matter in a thick piece, begins at the least direct gap of 5.67 eV.", "Some polarisation reaches 1 per μm at 6.20 eV, and at 6.30 eV all of them do, a spread of 0.10 eV. By axis, it is first reached at 6.30 eV along a, 6.20 eV along b and 6.29 eV along c.", "Up to 13 eV, the mean ε₂, smoothed by 0.1 eV, has peaks of 2.4 at 7.9 eV, 4.7 at 9.3 eV, 4.7 at 11.1 eV and 3.3 at 12.5 eV.", "The onsets share the error of HSE06's gap. In our tests on crystals other than halides to which it gave 4 to 6 eV, HSE06 missed 14 measured band gaps by 0.4 eV on average, nearly always too narrow, and 28 edges of absorption by as much, either way."]}, "run_times": {"this_property": ["HSE06 single point with band energies (24 atoms, 16 k-points, bands at 2 k-points): 29 s on 16 vCPUs (AMD EPYC).", "r²SCAN single point with independent-particle optics, 2 runs (24 atoms, 48 k-points): 27 s (1 k-point for the optics, 45 empty bands) and 9.9 min (80 empty bands, k·p interpolation between the k-points) on 4 vCPUs (AMD EPYC).", "Together these used 49 vCPU-minutes."]}}